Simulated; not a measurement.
{"formula": "YbCu2", "space_group": "Imma", "property": "plasma frequency and Fermi velocity", "method": {"name": "r²SCAN", "program": "The DFT code and BoltzTraP2 26.3.1", "known_error": "In our tests on 28 metals, its plasma frequencies missed the measured ones by 13% in the median and were mostly too high, most of all in the magnets Fe and FeSn, at 1.7 and 2.6 times the measured."}, "notes": ["BoltzTraP2 interpolated the bands from 832 irreducible k-points. The sums over the Fermi surface are at 300 K, without spin–orbit coupling. The plasma frequency is Drude's, unscreened. All electrons are taken to have one mean free path λ, which isn't calculated. Correlations that make electrons heavier are left out.", "The remaining notes are on the crystal's structure and ground state.", "r²SCAN binds trivalent Yb too weakly, by about 0.6 eV for each Yb atom beyond its usual error, and divalent YbCl₂ by 0.4, in our tests against measurement. It also puts Yb's filled 4f levels too high, which narrows the gap of a compound of divalent Yb or closes it."], "caution": "The crystal's structure or ground state is in some doubt; see the notes after the results.", "structure": {"cell": {"a": 4.231, "b": 6.793, "c": 7.244}, "sites": [["Yb", "4e", 0, 0.25, 0.0478], ["Cu", "8h", 0, 0.0585, 0.663]], "relaxed_in": "r²SCAN", "starting_structure": "a measured one from the Crystallography Open Database"}, "values": {"plasma_frequency_eV": 3.81, "rms_fermi_velocity_1e5_m_per_s": 4.14, "resistivity_times_mean_free_path_1e-16_ohm_m2": 14.8, "lowest_plasma_frequency_eV": 3.59, "highest_plasma_frequency_eV": 4.18, "resistivity_times_mean_free_path_along_best_axis_1e-16_ohm_m2": 12.1, "resistivity_times_mean_free_path_along_worst_axis_1e-16_ohm_m2": 17.2}, "ground_state": {"method": "r²SCAN", "program": "dft", "energy_above_hull_meV_per_atom": 0, "magnetic_order": "none"}, "notes_on_the_results": {"notes": ["The plasma frequency is 4.18 eV along a, 3.64 along b and 3.59 along c, with a root mean square of 3.81. On their own k-mesh, these sums have 0.56 states per eV and atom at the Fermi level.", "The resistivity times λ is 12.1 × 10⁻¹⁶ Ω m² along a, 16.0 along c and 17.2 along b, with a harmonic mean of 14.8.", "The remaining notes are on the crystal's structure and ground state.", "Learned potentials relaxed some other structures of this formula and put them higher, and DFT didn't calculate them, so one may still be lower.", "Spin–orbit coupling takes the ground state's density of states at the Fermi level from 0.57 to 1.22 per eV per atom. So large a change may come from a sharp peak, and is then unreliable."]}, "run_times": {"this_property": ["r²SCAN single point with band energies (6 atoms, 500 k-points, bands at 136 k-points): 35 s on 4 vCPUs (AMD EPYC).", "r²SCAN single point with band energies, 4 runs (6 atoms, 500 k-points): from 10 s (bands at 317 k-points) to 25 s (bands at 832 k-points) on 16 vCPUs (AMD EPYC), summing to 61 s.", "BoltzTraP2, band interpolation and Boltzmann transport, 3 runs (6 atoms, 17 bands): from 11 s (136 irreducible k-points) to 14 s (832 irreducible k-points) on 4 vCPUs (AMD EPYC), summing to 37 s.", "Together these used 21 vCPU-minutes."]}}